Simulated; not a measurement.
{"formula": "NiSbTe", "space_group": "P2_1/c", "property": "relaxed structure and formation energy", "method": {"name": "r²SCAN", "program": "dft", "known_error": "On compounds other than oxides and halides in our tests, it missed measured formation enthalpies by 0.06 eV per atom and volumes by 1.6% on average. Its competing phases and elements may have used any of our builds. Put on one zero, their energies agreed within 0.13 meV per atom in nine of ten, but about one magnetic run in fifty ended in another state."}, "notes": ["A learned potential took the relaxation's first steps, and DFT finished it. No distortion of lower symmetry was looked for, except any that an order of spins or orbitals brings, so the crystal may be unstable against one.", "The values with spin–orbit coupling rest on a further run, with no atom moved. All the others leave it out.", "The hull is built from a list of measured and predicted phases of these elements, in the same method. Most of those were relaxed by a learned potential and then loosely by DFT, which in a few left the potential's cell as it was.", "In our tests the cohesive energies of 22 transition metals missed by 0.4 eV per atom on average, and a compound carries its elements' errors in proportion.", "The states at the Fermi level are averaged over about 0.1 eV.", "The formation energy is relative to ferromagnetic fcc Ni, rhombohedral Sb and trigonal Te."], "values": {"formation_energy_eV_per_atom": -0.21, "energy_above_hull_meV_per_atom": 26, "cohesive_energy_eV_per_atom": 3.37, "band_gap_eV": 0.0, "states_at_fermi_level_per_eV_per_atom": 0.56, "unenhanced_sommerfeld_coefficient_mJ_per_K2_per_mol_of_atoms": 1.31, "density_g_per_cm3": 7.74, "volume_Å3_per_atom": 22.04, "magnetic_order": "none", "formation_energy_with_spin_orbit_eV_per_atom": -0.204, "band_gap_with_spin_orbit_eV": 0.0, "states_at_fermi_level_with_spin_orbit_per_eV_per_atom": 0.56, "dimensions_of_bonding": 3, "is_polar": false, "nearest_neighbours_Å": {"Ni–Sb": 2.57, "Ni–Te": 2.59}, "neighbours": {"Ni": "3 Sb (1 at 2.57, 1 at 2.59 and 1 at 2.60 Å) and 3 Te (1 at 2.59, 1 at 2.62 and 1 at 2.63 Å)", "Sb": "3 Ni (1 at 2.57, 1 at 2.59 and 1 at 2.60 Å), 2 Te at 2.93 and 3.53 Å and 1 Sb at 3.34 Å [3 more Te at 3.68 to 3.75 Å]", "Te": "3 Ni (1 at 2.59, 1 at 2.62 and 1 at 2.63 Å) and 2 Sb at 2.93 and 3.53 Å [TeNi₃Sb tetrahedron, angles 97 to 124°]"}, "shortest_distances_of_other_pairs_Å": {"Ni–Ni": 3.92}, "lowest_mixture_of_other_formulas": [{"formula": "Ni2SbTe2", "space_group": "P6_3/mmc", "share_of_atoms": 0.641, "formation_energy_eV_per_atom": -0.272, "structure_is_from": "the Materials Project"}, {"formula": "NiSb2", "space_group": "Pnnm", "share_of_atoms": 0.231, "formation_energy_eV_per_atom": -0.193, "structure_is_from": "the Materials Project"}, {"formula": "Sb2Te3", "space_group": "R-3m", "share_of_atoms": 0.128, "formation_energy_eV_per_atom": -0.126, "structure_is_from": "the Materials Project"}], "energy_above_that_mixture_meV_per_atom": 26}, "structure": {"cell": {"a": 6.615, "b": 6.316, "c": 6.609, "beta": 106.72}, "sites": [["Ni", "4e", 0.2501, 0.0022, 0.2472], ["Sb", "4e", 0.3664, 0.1383, 0.6345], ["Te", "4e", 0.1434, 0.6354, 0.357]], "relaxed_in": "r²SCAN", "before_relaxation": {"source": "a calculated one from the Alexandria database", "space_group": "P2_1/c", "cell": {"a": 6.638, "b": 6.344, "c": 6.647, "beta": 106.63}, "sites": [["Ni", "4e", 0.2487, 0.0018, 0.2479], ["Sb", "4e", 0.3667, 0.1397, 0.635], ["Te", "4e", 0.1432, 0.6359, 0.3595]]}}, "notes_on_the_results": {"notes": ["Through its 3 Te, Ni shares an edge with 1 Ni, and corners with 4 Ni (Ni–Te–Ni 123 to 124°). That count leaves out Sb.", "Another structure of this formula, one built by analogy with a form of PdSbTe, in space group P2_13, lies 12 meV per atom above the crystal.", "The relaxed crystal is itself among the listed phases, one built by analogy with a form of FeSbTe.", "No lower state came from starting with parallel or opposed spins."]}, "run_times": {"relaxation_and_ground_state": ["The learned potential PET-OMat, first guess at the structure, which DFT may not use (12 atoms): 10 s on 4 vCPUs (AMD EPYC).", "r²SCAN single point, 3 runs (12 atoms): from 27 s (144 k-points, light settings) to 36 s (36 k-points, spin-polarised) on 4 vCPUs (Intel Xeon), summing to 93 s.", "r²SCAN single point, 9 runs: from 10 s (12 atoms, 150 k-points, spin-polarised, light settings) to 55 s (24 atoms, 72 k-points, spin-polarised, light settings) on 16 vCPUs, summing to 3.7 min.", "r²SCAN relaxation (12 atoms, 144 k-points, 6 steps): 12 s on 16 vCPUs (AMD EPYC).", "r²SCAN single point with band energies (12 atoms, 160 k-points, bands at 258 k-points): 18 s on 16 vCPUs (AMD EPYC).", "r²SCAN single point with density of states (12 atoms, 80 k-points, 640-point k-mesh for the density of states): 14 s on 16 vCPUs (AMD EPYC).", "r²SCAN+SOC single point with density of states (12 atoms, 80 k-points, 640-point k-mesh for the density of states): 50 s on 16 vCPUs (AMD EPYC).", "Together these used 91 vCPU-minutes."]}}